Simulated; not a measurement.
{"formula": "Np(OH)2Cl", "space_group": "P2_1/m", "property": "magnetic ground state among collinear orders", "method": {"name": "r²SCAN+U (U = 1 eV on Np)", "program": "dft", "known_error": "Our tests don't give its error for the magnetic order of a compound of Np or Pu, and it can choose the wrong order, or give one to a crystal that really has none."}, "notes": ["The moments are spins alone, and a site's is that within a sphere whose radius is about 0.4 of its atom's shortest bond.", "The values with spin–orbit coupling rest on a further run, with no atom moved and the spins started along c. All the others leave it out. A small change in an actinide's spin doesn't show that the coupling matters little.", "The moments on neptunium are the spins alone, without the orbital moment, which opposes the spin and is usually as large or larger. The real moments on neptunium, and their order, may be quite different, or they may vanish.", "With spin–orbit coupling a gap in r²SCAN+U is usually too narrow, so it needn't be nearer the real one than the gap without."], "caution": "Some of these results are doubtful; see the notes after them.", "values": {"magnetic_order": "antiferromagnetic", "kind_of_order_is_decided_in_this_method": true, "net_moment_μB_per_formula_unit": 0.0, "site_moments_μB": {"Np": [3.5, -3.5]}, "with_spin_orbit": {"sizes_of_spin_moments_μB": {"Np": 3.38}}, "without_it_on_the_same_k_points": {"sizes_of_spin_moments_μB": {"Np": 3.5}}, "list_of_orders": [{"order": "the ground state's order (spins opposed in all of the Np–Np pairs at 3.94 Å, half at 4.02 Å, all at 6.29 Å and 3/4 at 6.87 Å)", "energy_meV_per_magnetic_atom": -4.1}, {"order": "spins opposed in all of the Np–Np pairs at 3.94 Å, half at 4.02 Å, none at 6.29 Å and 3/4 at 6.87 Å", "energy_meV_per_magnetic_atom": -4.0}, {"order": "spins opposed in all of the Np–Np pairs at 3.94 Å, half at 4.02 Å, all at 6.29 Å and 1/4 at 6.87 Å", "energy_meV_per_magnetic_atom": -4.0}, {"order": "spins opposed in all of the Np–Np pairs at 3.94 Å, half at 4.02 Å, none at 6.29 Å and 1/4 at 6.87 Å", "energy_meV_per_magnetic_atom": -4.0}, {"order": "parallel spins", "energy_meV_per_magnetic_atom": 0}]}, "structure": {"cell": {"a": 6.287, "b": 3.94, "c": 6.876, "beta": 114.4}, "sites": [["Np", "2e", 0.1844, 0.25, 0.3659], ["O", "2e", 0.0817, 0.25, 0.6687], ["O", "2e", 0.6021, 0.25, 0.4228], ["H", "2e", 0.2071, 0.25, 0.8102], ["H", "2e", 0.6056, 0.25, 0.2837], ["Cl", "2e", 0.7459, 0.25, 0.9397]], "relaxed_in": "r²SCAN+U (U = 1 eV on Np)", "starting_structure": "a calculated one from the Open Quantum Materials Database"}, "ground_state": {"method": "r²SCAN+U", "program": "dft", "energy_above_hull_meV_per_atom": 0}, "notes_on_the_results": {"notes": ["By their coarse meshes of k-points, the list's energies can be several meV off.", "Spins are opposed in all of the Np–Np pairs at 3.94 Å and in half at 4.02 Å. The spins form alternating (1 1 −1) layers, 3.2 Å apart.", "This is the lowest state found from 12 collinear starts. The list's distances and energies, per Np, are from rougher runs with fewer k-points, on the structure relaxed from parallel spins. With the full k-points, and relaxed only where that promised a gain, this state lies 4.0 meV per Np below parallel spins. Relaxing this order promised next to no gain, so its structure is the one to which the parallel start relaxed. The list leaves out further states, from −0.6 up.", "The electrons with a U may settle in several states, and this is the lowest that a search found in this cell."]}}